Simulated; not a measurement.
{"formula": "LaCuZnP2", "space_group": "P3m1", "property": "spin–orbit splittings at the band edges", "method": {"name": "r²SCAN with spin–orbit coupling", "program": "dft", "known_error": "In our tests on 11 semiconductors with no atom heavier than tellurium, r²SCAN's split-off energies were typically 5% under the measured ones (in Carrier and Wei, arXiv:cond-mat/0403409), while its gaps are usually too narrow, and its spin splittings have had only one test against measurement (Sakano et al., arXiv:1205.3005)."}, "notes": ["The bands, and so the gap, were made self-consistent with spin–orbit coupling, with no atom moved."], "caution": "The crystal's structure or ground state is in some doubt; see the notes after the results.", "values": {"r²SCAN_gap_without_the_coupling_eV": 0.26, "r²SCAN_gap_with_the_coupling_eV": 0.25, "valence_top_at": "Γ", "conduction_bottom_at": "L", "valence_spin_splitting_meV": 0, "valence_spin_splitting_coefficient_α_eV_Å": "under 0.05", "conduction_spin_splitting_meV": 0, "conduction_spin_splitting_coefficient_α_eV_Å": "under 0.05"}, "structure": {"cell": {"a": 4.055, "c": 6.789}, "sites": [["La", "1a", 0, 0, 0], ["Cu", "1b", "1/3", "2/3", 0.349], ["Zn", "1c", "2/3", "1/3", 0.6084], ["P", "1b", "1/3", "2/3", 0.7153], ["P", "1c", "2/3", "1/3", 0.2556]], "relaxed_in": "r²SCAN", "starting_structure": "a calculated one from the Alexandria database"}, "ground_state": {"method": "r²SCAN", "program": "dft", "energy_above_hull_meV_per_atom": 0, "magnetic_order": "none"}, "notes_on_the_results": {"notes": ["Without the coupling, neither edge is a threefold level that lies clear of the other bands, so no split-off energy is given.", "Spins at the valence edge: the band's two branches lie within 1 meV of each other. Near Γ they have no splitting that is linear in k, or one with a coefficient under 0.05 eV Å.", "Spins at the conduction edge: the band's two branches lie within 1 meV of each other. Near L they have no splitting that is linear in k, or one with a coefficient under 0.05 eV Å.", "The remaining notes are on the crystal's structure and ground state.", "In r²SCAN, a gap as narrow as this crystal's is often half the real one, or less."]}, "run_times": {"this_property": ["r²SCAN+SOC single point with band energies (5 atoms, 196 k-points, with a search for the band edges over many further k-points): 8 s on 16 vCPUs (AMD EPYC)."]}}